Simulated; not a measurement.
{"formula": "AuAl", "space_group": "P2_1/m", "property": "lattice thermal conductivity", "of": {"temperature_K": 300}, "method": {"name": "the phonons' Boltzmann equation with three-phonon, four-phonon and isotope scattering but none by electrons, and wave-like tunnelling between branches, on forces from r²SCAN", "program": "The DFT code, phono3py 4.13 and FourPhonon 1.3, with our own scripts for the force constants", "known_error": "In our test on six metals, against the lattice's part in published calculations that have the electrons' scattering, three came within 15% and three were about 2 to 4 times too high, and four carbides and nitrides that we checked for their high values were 4 to 9 times too high."}, "notes": ["The conductivity is a mean over directions, for the perfect lattice as it is at 0 K, whether or not that survives to this temperature.", "The force constants were fitted to the forces in 178 randomly displaced supercells, without the long-range forces of Born charges, which need a gap.", "In r²SCAN the crystal has no gap, or one of under 0.1 eV. Heat that electrons carry, which is most of a good metal's, is left out, and so is their scattering of phonons. In our test, InAs, InSb and black phosphorus, whose calculated gaps are under 0.1 eV, came within 13% of their measured conductivities. Cu, TiC and θ-TaN came within 15% of the lattice's part in published calculations that have that scattering, but W was 4 times as high. Al was about 2 to 3.5 times as high as published even without it.", "The strongest bonds set the cubic forces' share, which says little of a loosely held atom.", "The carriers' medians are weighted by the heat that each mode carries, and that of the free path needn't be the product of the other two. These medians follow whichever modes still carry the heat, so more scattering can raise them.", "Branches are counted from the lowest at each wavevector.", "The phonons' mesh has 1,377 wavevectors, and a listed mode's share of the heat is that of all its equivalent wavevectors together. The modes nearest Γ also stand for the longer waves that the mesh misses, so their shares, and those of the lowest frequencies, depend on the mesh. The four-phonon rates are sampled at random, so the lifetime and share of a mode that is scattered mostly that way can be far off.", "Tunnelling between branches is in the conductivity, and is left out of the shares of the heat and of the medians. Tunnelling isn't calculated again for any figure in grains, with one isotope or without four-phonon scattering.", "The grains' walls are taken to scatter every phonon.", "The heat capacity and the diffusivity too are the vibrations' alone.", "The supercells' electrons are smeared by 0.2 eV, which weakens any anomaly that comes from the Fermi surface.", "Wavevectors q are in the reciprocal axes of the conventional cell.", "The values leave out spin–orbit coupling."], "values": {"conductivity_W_per_m_K": 2.5, "conductivity_by_axis_W_per_m_K": {"a": 3.6, "b": 2.0, "c": 2.0}, "isotopically_pure_conductivity_W_per_m_K": 2.5, "conductivity_in_100_nm_grains_W_per_m_K": 1.8, "lattice_thermal_diffusivity_mm2_per_s": 1.1, "isochoric_heat_capacity_MJ_per_m3_K": 2.27, "heat_carriers": {"median_free_path_nm": 24, "median_speed_km_per_s": 1.8, "median_lifetime_ps": 12, "percent_of_heat_capacity_that_carries_half_the_heat": 0.89}, "frequency_below_which_heat_is_carried_cm-1": {"50%": 37, "90%": 82}, "percent_of_heat_by_frequency_cm-1": {"0 to 20": 20, "20 to 40": 34, "40 to 60": 25, "60 to 80": 10, "80 to 100": 6, "100 to 120": 2, "over 120": 3}, "percent_of_heat_by_branch": {"1": 28, "2": 21, "3": 25, "4": 6, "5": 2, "6": 2, "7 to 24": 16}, "modes_that_carry_the_most_heat": [{"branch": 3, "at": "q = (1/9, 0, 0)", "equivalent_wavevectors": 2, "frequency_cm-1": 25, "speed_km_per_s": 4.2, "lifetime_ps": 65, "percent_of_heat": 4.0}, {"branch": 3, "at": "q = (0, 1/17, 0)", "equivalent_wavevectors": 2, "frequency_cm-1": 18, "speed_km_per_s": 3.1, "lifetime_ps": 120, "percent_of_heat": 4.0}, {"branch": 3, "at": "q = (0, 0, 1/9)", "equivalent_wavevectors": 2, "frequency_cm-1": 24, "speed_km_per_s": 4.0, "lifetime_ps": 54, "percent_of_heat": 2.9}, {"branch": 1, "at": "q = (1/9, 1/17, 0)", "equivalent_wavevectors": 4, "frequency_cm-1": 13, "speed_km_per_s": 1.8, "lifetime_ps": 120, "percent_of_heat": 2.3}, {"branch": 3, "at": "q = (1/9, 1/17, 0)", "equivalent_wavevectors": 4, "frequency_cm-1": 35, "speed_km_per_s": 4.1, "lifetime_ps": 19, "percent_of_heat": 1.8}, {"branch": 2, "at": "q = (1/9, 0, 0)", "equivalent_wavevectors": 2, "frequency_cm-1": 16, "speed_km_per_s": 2.6, "lifetime_ps": 71, "percent_of_heat": 1.7}, {"branch": 1, "at": "q = (0, 1/17, 1/9)", "equivalent_wavevectors": 4, "frequency_cm-1": 11, "speed_km_per_s": 1.7, "lifetime_ps": 99, "percent_of_heat": 1.6}, {"branch": 3, "at": "q = (0, 1/17, 1/9)", "equivalent_wavevectors": 4, "frequency_cm-1": 32, "speed_km_per_s": 3.6, "lifetime_ps": 20, "percent_of_heat": 1.5}], "heat_capacity_weighted_anharmonic_linewidth_percent_of_frequency": 3.5, "cubic_forces_at_classical_thermal_displacements_percent_of_harmonic": 23, "four_phonon_percent_of_heat_carrying_phonons_scattering": 16, "tunnelling_percent_of_conductivity": 5}, "structure": {"cell": {"a": 6.339, "b": 3.378, "c": 6.403, "beta": 92.9}, "sites": [["Au", "2e", 0.1879, 0.25, 0.5068], ["Au", "2e", 0.3084, 0.25, 0.9769], ["Al", "2e", 0.5475, 0.25, 0.3212], ["Al", "2e", 0.9193, 0.25, 0.8196]], "relaxed_in": "r²SCAN", "starting_structure": "a calculated one from the Materials Project"}, "ground_state": {"method": "r²SCAN", "program": "dft", "energy_above_hull_meV_per_atom": 0, "magnetic_order": "none"}, "notes_on_the_results": {"notes": ["The conductivity would be 21% higher without four-phonon scattering, and 2% lower in the relaxation-time approximation.", "Our own correction for the longest sound waves, which phono3py's mesh samples poorly, gives 12% of the conductivity.", "A separate calculation of its harmonic spectrum, by frozen waves, found no imaginary mode at its own wavevectors."]}, "run_times": {"this_property": ["Drawing of randomly displaced supercells: 1 s on 4 vCPUs (AMD EPYC).", "r²SCAN single point, 182 runs: from 9 s (24 atoms, 48 k-points) to 73 s (40 atoms, 48 k-points) on 16 vCPUs, summing to 64 min.", "phono3py and FourPhonon, phonon Boltzmann transport with three-phonon scattering and randomly sampled four-phonon processes, after a fit of force constants to given forces (8 atoms, 1,377 three-phonon q-points): 8.1 min on 16 vCPUs (AMD EPYC).", "Together these used 19 vCPU-hours."]}}